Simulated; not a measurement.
{"formula": "Sr2Au12Zn5", "space_group": "R-3m", "property": "orbital make-up of the electronic states", "method": {"name": "r²SCAN, with Löwdin's projections of the states", "program": "our DFT code", "known_error": "In our tests on 61 crystals, our DFT code and VASP agreed within 0.05 eV on a centre and 1 point on a share nine times in ten, but another choice of orbitals often changes a share by 10 to 60% of itself, and typically moves a centre by 0.1 eV, or by 0.3 for an early metal's d and 0.7 for a metal's p."}, "notes": ["Our DFT code projects the states on free atoms' orbitals, made orthogonal by Löwdin's method, and our own script averages over energy, so counts and shares are approximate.", "A shell's centre is the mean energy of the middle 80% of its filled states, over all its element's atoms, and its marks are the means around their 10% and 90% points. Its count includes its share of the bonds, so a formally empty shell has one too.", "In our tests against measurement (in arXiv:1505.05245 and arXiv:2007.11150), r²SCAN put the d states of Zn and Cd 1.6 to 3.2 eV too high.", "Energies are from the Fermi level, and states are counted down to −12 eV, or −17 for Zn 3d. A shell may have gaps between its marks, so its centre is a mean and needn't be a level. Weight in a distant band can pull a mark far out, and the centre too.", "Densities of states are of both spins, and are converged to about 5%, except beside narrow peaks and in dips. Those at the Fermi level are averaged over about 0.1 eV, so beside a steep edge they take in its tail.", "The empty d shell of Sr is projected on for the shares, and not for the counts.", "The d shell of Sr is wide enough to take in part of the neighbours' states, so its weight at the Fermi level can be too high.", "These states are calculated without spin–orbit coupling, which would split Au 5d."], "caution": "Some of these results are doubtful; see the notes after them.", "structure": {"cell": {"a": 9.444, "c": 13.942}, "sites": [["Sr", "6c", 0, 0, 0.352], ["Au", "18f", 0.3022, 0, 0], ["Au", "18h", 0.1543, 0.8457, 0.1811], ["Zn", "6c", 0, 0, 0.0958], ["Zn", "9d", 0.5, 0, 0.5]], "relaxed_in": "r²SCAN", "starting_structure": "a calculated one from the Alexandria database"}, "values": {"filled_shells": {"Au 5d": {"electrons_per_atom": 9.8, "centre_eV": -4.68, "lower_mark_eV": -6.4, "upper_mark_eV": -3.0}, "Zn 3d": {"electrons_per_atom": 10.0, "centre_eV": -7.73, "lower_mark_eV": -8.1, "upper_mark_eV": -6.7}}, "states_at_the_fermi_level_per_eV_per_atom": 0.33, "mean_states_per_eV_per_atom_in_ranges_from_the_fermi_level": {"−1.5 to 0 eV": 0.3, "−0.3 to 0 eV": 0.34, "0 to 0.3 eV": 0.31, "0 to 1.5 eV": 0.34}, "shares_at_the_fermi_level_percent": {"Sr 4d": 16, "Au 5d": 15, "Zn 3d": 1, "the rest": 68}, "states_at_the_fermi_level_per_eV_per_atom_of_its_element": {"Sr 4d": 0.49, "Au 5d": 0.08, "Zn 3d": 0.008}}, "ground_state": {"method": "r²SCAN", "program": "our DFT code", "energy_above_hull_meV_per_atom": 33, "magnetic_order": "none"}, "notes_on_the_results": {"notes": ["Within 1.5 eV of the Fermi level the density of states, per eV and atom and averaged over about 0.1 eV, is highest (0.39) at +1.35 eV. Within 1.5 eV of the Fermi level it is lowest (0.25) at the lower end of that range.", "The rest of the states lies in shells that aren't named, such as most elements' outer s, or in no orbital, as between the atoms. At the Fermi level it is so large that the named shells are a poor description. Most metals' empty p shells aren't projected on, so their neighbours' counts and shares take in part of that weight."]}, "run_times": {"this_property": ["Our DFT code, r²SCAN single point with density of states, 2 runs (19 atoms, 5×5×5 k-mesh, 10×10×10 k-mesh for the density of states): 81 to 90 s each on 16 vCPUs (Intel Xeon).", "Of these, the runs added for the analysis of the shells (methods run: r²SCAN) used 24 vCPU-minutes.", "Of these, the runs added for the analysis of the Fermi level (methods run: r²SCAN) used 22 vCPU-minutes.", "A calculation may also rest on runs that weren't added for it."]}}